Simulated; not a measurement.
{"formula": "Ba3HfZr2O9", "space_group": "P-3m1", "property": "relaxed structure and formation energy", "method": {"name": "r²SCAN", "program": "dft", "known_error": "On oxides and halides in our tests, it missed measured formation enthalpies by 0.07 eV per atom and volumes by 1% on average. Its competing phases and elements may have used any of our builds. Put on one zero, their energies agreed within 0.13 meV per atom in nine of ten, but about one magnetic run in fifty ended in another state."}, "notes": ["A learned potential took the relaxation's first steps, and DFT finished it. No distortion of lower symmetry was looked for, except any that an order of spins or orbitals brings, so the crystal may be unstable against one.", "The values with spin–orbit coupling rest on a further run, with no atom moved. All the others leave it out.", "The hull is built from a list of measured and predicted phases of these elements, in the same method. Most of those were relaxed by a learned potential and then loosely by DFT, which in a few left the potential's cell as it was.", "In our tests the cohesive energies of 22 transition metals missed by 0.4 eV per atom on average, and a compound carries its elements' errors in proportion.", "A label such as Ba1 counts that element's sites, in the structure's order.", "The formation energy is relative to bcc Ba, hcp Hf, ω-Zr (lower in r²SCAN than its usual form) and O₂ molecules.", "Our list of phases has no other structure of this formula, so none was compared.", "The gap in r²SCAN is typically 20 to 30% too narrow, by our tests."], "structure": {"cell": {"a": 5.934, "c": 7.267}, "sites": [["Ba", "1a", 0, 0, 0], ["Ba", "2d", "1/3", "2/3", 0.3331], ["Hf", "1b", 0, 0, 0.5], ["Zr", "2d", "1/3", "2/3", 0.8323], ["O", "3e", 0.5, 0, 0], ["O", "6i", 0.166, 0.834, 0.6657]], "relaxed_in": "r²SCAN", "before_relaxation": {"source": "a calculated one from the Alexandria database", "space_group": "P-3m1", "cell": {"a": 5.993, "c": 7.34}, "sites": [["Ba", "1a", 0, 0, 0], ["Ba", "2d", "1/3", "2/3", 0.333], ["Hf", "1b", 0, 0, 0.5], ["Zr", "2d", "1/3", "2/3", 0.8315], ["O", "3e", 0.5, 0, 0], ["O", "6i", 0.1653, 0.8347, 0.6648]]}}, "values": {"formation_energy_eV_per_atom": -3.615, "energy_above_hull_meV_per_atom": 0, "cohesive_energy_eV_per_atom": 6.91, "band_gap_eV": 3.86, "gap_is_direct": false, "least_direct_gap_eV": 4.05, "density_g_per_cm3": 6.87, "volume_Å3_per_atom": 14.77, "magnetic_order": "none", "formation_energy_with_spin_orbit_eV_per_atom": -3.615, "band_gap_with_spin_orbit_eV": 3.81, "least_direct_gap_with_spin_orbit_eV": 3.96, "dimensions_of_bonding": 3, "is_polar": false, "nearest_neighbours_Å": {"Hf–O": 2.09, "Zr–O": 2.1, "Ba–O": 2.97}, "neighbours": {"Ba1": "12 O at 2.97 Å [BaO₁₂ cuboctahedron]", "Ba2": "12 O at 2.97 Å [BaO₁₂ cuboctahedron]", "Hf": "6 O at 2.09 Å [HfO₆ octahedron]", "Zr": "6 O at 2.10 Å [ZrO₆ octahedron]", "O1": "2 Zr at 2.10 Å (180° apart) and 4 Ba at 2.97 Å", "O2": "1 Hf at 2.09 Å, 1 Zr at 2.10 Å (Hf–O–Zr 180°) and 4 Ba at 2.97 Å"}, "shortest_distances_of_other_pairs_Å": {"Ba–Zr": 3.63, "Ba–Hf": 3.63}, "lowest_mixture_of_other_formulas": [{"formula": "Ba2HfZrO6", "space_group": "Fm-3m", "share_of_atoms": 0.667, "formation_energy_eV_per_atom": -3.625, "structure_is_from": "our own calculations"}, {"formula": "BaZrO3", "space_group": "Pm-3m", "share_of_atoms": 0.333, "formation_energy_eV_per_atom": -3.596, "structure_is_from": "the Materials Project"}], "energy_above_that_mixture_meV_per_atom": 0}, "notes_on_the_results": {"notes": ["Through its 12 O, Ba1 shares faces with 6 Ba, 2 Hf and 6 Zr, and corners with 12 Ba. Through its 12 O, Ba2 shares faces with 6 Ba, 3 Hf and 5 Zr, and corners with 12 Ba. Through its 6 O, Hf shares faces with 8 Ba, and corners with 6 Zr. Through its 6 O, Zr shares faces with 8 Ba, and corners with 3 Hf and 3 Zr (Zr–O–Zr 180°).", "No moments survive from a start with parallel spins.", "The band gap is indirect, from A to Γ. The least direct gap lies at Γ."]}, "run_times": {"relaxation_and_ground_state": ["The learned potential PET-MAD, first guess at the structure, which DFT may not use (15 atoms): 15 s on 4 vCPUs (AMD EPYC).", "r²SCAN single point, 3 runs (15 atoms): from 8 s (36 k-points) to 18 s (4×4×4 k-mesh, spin-polarised) on 4 vCPUs (AMD EPYC), summing to 37 s.", "r²SCAN relaxation (15 atoms, 4×4×4 k-mesh, 5 steps): 17 s on 4 vCPUs (AMD EPYC).", "r²SCAN single point with band energies, 2 runs (15 atoms, 4×4×4 k-mesh): 10 s (bands at 7 k-points) and 24 s (bands at 39 k-points) on 4 vCPUs (AMD EPYC).", "r²SCAN+SOC single point with band energies (15 atoms, 36 k-points, bands at 8 k-points): 9 s on 16 vCPUs (AMD EPYC).", "Together these used 9.3 vCPU-minutes."]}}